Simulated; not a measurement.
{"material": "amorphous SiO₂/largely crystalline HfO₂ with an oxide layer of 75% Na and 25% Dy", "family": "dipole layers between amorphous silica and largely crystalline hafnia", "design": {"dopant": "Na", "codopant": "Dy", "share": 25}, "added_cations_1e14_per_cm2": {"Dy": 1.81, "Na": 5.44}, "method": "Learned potentials made this structure. NEP89 quenched the two films, and PET-MAD relaxed them, and then, with every mass set to 25 u, melted the middle of the stack at 5000 K, held it at 3200 K for 4.5 ps, cooled it to 1400 K in 9 ps and then to 100 K, and relaxed it. r²SCAN in our DFT code at 500 eV (PAW, Γ point, dipole correction) then relaxed it for up to 12 steps, towards 0.12 eV/Å. Atoms tagged 0 stayed where the potentials put them, and those tagged 2 moved as one body. The undoped stacks' and crystalline oxides' values were calculated beforehand in our DFT code, with the same PAW files. A threshold shift is the vacuum step of a blank, which is the same stack with a layer of HfO₂, less this stack's. The learned potential is poor for open 4f shells, so it melted Y in place of Dy, and only the DFT relaxation tells the two apart. There Dy is trivalent, with its 4f electrons held in the core, so their levels are left out of the gap.", "check_against_measurements": "This method missed its check: for six elements, differences between mean shifts were 0.32 V off, where 0.25 was allowed and predicting no change gives 0.44. That supports a large change's direction, and not its size. The other quantities are unchecked. Measured with Dy alone, in other stacks: about −0.25 V from a 1 nm cap, of which an unknown share reached the interface (Van Elshocht et al., Journal of Vacuum Science and Technology B 27, 209, 2009). No measured shift was compared for Na.", "limits": "There is no silicon channel, gate metal or fixed charge, and the layer was put at the interface by hand. The potentials have no explicit long-range electrostatics. PET-MAD's energies favour large dipoles more than r²SCAN's do, so it probably exaggerates differences between layers. The slab's free faces can set its gap. The melt's height is fixed by an assumed volume for each oxide, which the added thickness mostly repeats.", "note": "This is one small glass. Its step scatters from glass to glass by 0.6 to 1.2 V, depending on the layer, so only the mean of many is a prediction. A state's shares are as our DFT code divides it among the atoms, and another division would give other shares.", "caution": "Some of these results are doubtful; see the notes after them.", "zero_of_the_shifts": "The blank only adds HfO₂ to HfO₂, which should shift nothing, yet its vacuum step lies 0.26 ± 0.05 V from that of the stack with no layer, for an unknown cause. So the zero of these shifts is unsure by about that much, and those from the blank were mostly more negative than the measured ones.", "threshold_shift_of_all_cells_V": {"mean": -1.34, "standard_error": 0.082, "cells": 127, "mean_from_the_stack_with_no_layer": -1.087}, "r2SCAN": {"vacuum_step_hafnia_less_silica_eV": 0.113, "slab_gap_eV": 3.858, "highest_filled_state_shares": {"O": 0.95, "Si": 0.0, "Hf": 0.05, "Dy": 0.0, "Na": 0.0}, "lowest_empty_state_shares": {"O": 0.66, "Si": 0.28, "Hf": 0.0, "Dy": 0.01, "Na": 0.05}, "threshold_shift_V": -2.115, "largest_force_left_eV_per_angstrom": 0.07, "dopants": {"Dy": {"effective_coordination_number": 4.69, "oxygen_bond_angstrom": 2.209, "share_of_its_oxygens_on_Si": 0.9, "share_of_its_oxygens_on_Hf": 0.1}, "Na": {"effective_coordination_number": 4.23, "oxygen_bond_angstrom": 2.439, "share_of_its_oxygens_on_Si": 0.71, "share_of_its_oxygens_on_Hf": 0.46}}, "Si_O_Si_bridges": 42, "oxygens_on_one_Si": 12, "O_O_bonds": 0}, "structure_from_the_learned_potentials": {"cell_angstrom": [10.5, 10.5, 29.0], "elements": "O O Si O Si Si Si O O O O Si O O O O O O O Si O Si O Si O Si Si O O Si O Si O O O O O Si O O Si O Si Si O O Si O O O O Si Si O O O Si O Si O O O O O O O O Si O Si Si O Hf O O Hf O Hf O O Hf O Hf O O O O O Hf Hf O O Hf O O O O Hf O O Hf O O O O O O O Hf Hf O O O O Hf O Hf O Hf Hf O O Hf Hf Hf O O Hf O O Hf O Hf O O O O Hf O Hf O O O O O Dy O O Na O Dy O Na O Na Na Na Na", "tags": "01110001101101101001010101101101101111000100010111111011000110001001110122111111122221211221121121211211112212212122222112221121222221112211212111111111111111", "positions_angstrom": [[1.367, 3.552, 9.239], [0.233, 7.719, 11.654], [6.944, 4.759, 9.751], [3.082, 6.413, 15.014], [2.68, 0.043, 7.444], [1.785, 3.06, 7.743], [7.221, 2.867, 6.128], [7.249, 5.71, 13.974], [8.851, 9.326, 11.189], [1.906, 1.447, 7.676], [6.391, 9.134, 11.59], [5.429, 9.546, 14.763], [5.672, 4.278, 8.831], [0.607, 10.397, 11.959], [7.969, 3.359, 12.92], [3.459, 10.0, 8.79], [4.594, 4.495, 12.996], [0.466, 3.497, 6.818], [2.461, 7.602, 8.77], [0.244, 6.138, 11.939], [6.526, 1.433, 5.727], [1.844, 6.884, 14.192], [8.234, 2.994, 7.48], [7.415, 10.043, 10.792], [9.153, 5.465, 6.75], [8.468, 4.788, 13.513], [8.288, 10.237, 14.674], [6.089, 9.77, 6.961], [7.45, 1.121, 11.209], [3.77, 8.367, 12.508], [8.081, 5.749, 9.068], [10.453, 9.187, 11.079], [0.745, 5.332, 10.674], [5.876, 3.805, 6.341], [1.03, 1.65, 13.94], [2.316, 8.191, 13.283], [6.13, 5.536, 10.964], [2.002, 4.261, 10.609], [10.291, 7.312, 8.063], [7.688, 7.738, 7.538], [4.943, 3.433, 7.652], [9.847, 2.137, 11.671], [8.811, 6.591, 7.871], [9.366, 3.856, 6.598], [3.839, 0.305, 6.296], [3.558, 8.669, 10.927], [5.399, 0.698, 6.693], [3.408, 5.212, 10.631], [9.19, 5.784, 12.368], [10.149, 3.973, 18.245], [0.45, 7.038, 15.039], [10.34, 5.668, 15.75], [8.255, 2.509, 11.531], [5.242, 8.067, 8.751], [7.814, 3.535, 10.358], [1.343, 5.769, 13.076], [3.756, 8.474, 9.322], [8.5, 3.417, 5.208], [6.584, 8.789, 8.128], [4.636, 6.966, 12.46], [9.247, 6.083, 16.851], [1.533, 9.385, 7.148], [3.312, 3.668, 7.441], [7.314, 9.8, 9.177], [8.587, 8.716, 14.237], [0.505, 9.265, 9.54], [5.182, 1.82, 7.883], [10.458, 1.165, 12.886], [8.614, 0.053, 16.208], [4.632, 5.419, 11.709], [1.046, 8.33, 8.326], [2.186, 3.08, 11.612], [8.462, 9.426, 22.257], [4.964, 0.361, 23.784], [6.68, 6.282, 18.055], [1.456, 10.409, 18.588], [1.484, 3.878, 20.092], [4.985, 5.039, 18.308], [8.433, 9.186, 20.09], [4.97, 9.119, 19.997], [10.224, 2.527, 19.663], [10.209, 5.294, 21.976], [1.457, 4.175, 22.261], [3.212, 0.038, 21.973], [3.21, 5.285, 21.966], [1.088, 4.816, 16.298], [10.212, 0.043, 21.965], [3.215, 3.684, 18.155], [1.655, 4.94, 18.265], [6.711, 6.761, 23.358], [1.459, 0.36, 23.786], [5.125, 4.526, 16.381], [4.893, 10.311, 18.255], [1.457, 2.802, 23.735], [1.46, 1.323, 20.028], [10.23, 9.131, 18.154], [4.956, 2.803, 23.739], [8.357, 5.057, 18.454], [3.209, 2.759, 21.779], [6.782, 9.032, 18.05], [6.686, 2.391, 19.664], [8.458, 5.614, 23.792], [3.09, 9.032, 18.168], [1.438, 9.108, 20.175], [3.283, 6.208, 18.085], [1.206, 6.62, 19.397], [10.21, 8.017, 21.779], [6.71, 8.015, 21.775], [6.673, 7.737, 19.6], [10.211, 6.764, 23.364], [4.961, 5.612, 23.78], [4.968, 6.61, 19.861], [10.212, 2.767, 21.778], [6.863, 3.707, 18.156], [3.211, 6.758, 23.354], [3.211, 8.011, 21.77], [10.212, 1.51, 23.359], [6.712, 0.042, 21.968], [6.712, 1.508, 23.363], [3.236, 2.401, 19.681], [8.486, 1.37, 19.746], [8.462, 0.36, 23.785], [1.46, 9.425, 22.257], [3.211, 1.508, 23.363], [10.165, 7.9, 19.716], [4.994, 3.829, 20.064], [8.46, 8.055, 23.731], [3.204, 7.648, 19.578], [4.96, 8.053, 23.728], [8.463, 2.802, 23.733], [4.96, 4.17, 22.26], [6.712, 5.29, 21.969], [8.461, 4.177, 22.263], [9.109, 0.724, 13.675], [4.938, 1.272, 19.822], [8.573, 6.636, 19.7], [1.463, 8.054, 23.73], [4.962, 9.424, 22.257], [3.126, 1.01, 18.073], [8.45, 10.437, 18.254], [1.463, 5.613, 23.787], [10.378, 1.18, 18.035], [6.706, 2.763, 21.782], [6.685, 0.043, 14.397], [5.957, 8.001, 14.741], [7.391, 7.678, 12.863], [6.622, 1.04, 18.015], [8.456, 3.885, 20.18], [6.018, 2.407, 16.263], [4.709, 10.127, 16.072], [5.09, 5.798, 14.764], [9.581, 4.609, 14.685], [10.425, 2.426, 15.998], [4.38, 9.569, 13.435], [2.404, 3.604, 13.709], [7.713, 7.696, 16.332], [2.49, 10.46, 14.472], [1.806, 1.263, 10.406]]}, "structure_after_r2SCAN": {"cell_angstrom": [10.5, 10.5, 29.0], "elements": "O O Si O Si Si Si O O O O Si O O O O O O O Si O Si O Si O Si Si O O Si O Si O O O O O Si O O Si O Si Si O O Si O O O O Si Si O O O Si O Si O O O O O O O O Si O Si Si O Hf O O Hf O Hf O O Hf O Hf O O O O O Hf Hf O O Hf O O O O Hf O O Hf O O O O O O O Hf Hf O O O O Hf O Hf O Hf Hf O O Hf Hf Hf O O Hf O O Hf O Hf O O O O Hf O Hf O O O O O Dy O O Na O Dy O Na O Na Na Na Na", "tags": "01110001101101101001010101101101101111000100010111111011000110001001110122111111122221211221121121211211112212212122222112221121222221112211212111111111111111", "positions_angstrom": [[1.367, 3.552, 9.239], [0.097, 7.652, 11.588], [6.977, 4.711, 9.747], [3.084, 6.067, 14.853], [2.68, 0.043, 7.444], [1.785, 3.06, 7.743], [7.221, 2.867, 6.128], [7.245, 5.507, 14.053], [8.889, 9.487, 11.115], [1.906, 1.447, 7.676], [6.396, 9.002, 11.505], [5.452, 9.246, 14.651], [5.672, 4.278, 8.831], [0.68, 10.285, 11.979], [7.89, 3.224, 12.906], [3.459, 10.0, 8.79], [4.647, 4.34, 12.894], [0.466, 3.497, 6.818], [2.461, 7.602, 8.77], [0.123, 6.08, 11.889], [6.526, 1.433, 5.727], [1.82, 6.674, 14.174], [8.234, 2.994, 7.48], [7.392, 10.005, 10.795], [9.153, 5.465, 6.75], [8.446, 4.629, 13.489], [8.318, 9.764, 14.511], [6.089, 9.77, 6.961], [7.304, 1.082, 11.22], [3.687, 8.233, 12.487], [8.081, 5.749, 9.068], [10.436, 9.16, 11.067], [0.697, 5.321, 10.621], [5.876, 3.805, 6.341], [1.05, 1.498, 13.961], [2.275, 8.002, 13.292], [6.152, 5.494, 10.959], [1.943, 4.236, 10.626], [10.291, 7.312, 8.063], [7.688, 7.738, 7.538], [4.943, 3.433, 7.652], [9.766, 1.946, 11.742], [8.811, 6.591, 7.871], [9.366, 3.856, 6.598], [3.839, 0.305, 6.296], [3.5, 8.647, 10.922], [5.399, 0.698, 6.693], [3.385, 5.13, 10.585], [9.082, 5.628, 12.289], [10.134, 3.186, 17.961], [0.51, 6.752, 15.161], [10.426, 5.303, 15.722], [8.206, 2.398, 11.53], [5.242, 8.067, 8.751], [7.838, 3.474, 10.345], [1.198, 5.671, 13.026], [3.756, 8.474, 9.322], [8.5, 3.417, 5.208], [6.584, 8.789, 8.128], [4.584, 6.854, 12.358], [9.385, 5.59, 16.91], [1.533, 9.385, 7.148], [3.312, 3.668, 7.441], [7.314, 9.8, 9.177], [8.566, 8.353, 13.794], [0.505, 9.265, 9.54], [5.182, 1.82, 7.883], [10.466, 0.985, 12.927], [8.602, -0.818, 16.074], [4.606, 5.315, 11.656], [1.046, 8.33, 8.326], [2.093, 3.087, 11.669], [8.44, 8.57, 22.038], [4.942, -0.495, 23.566], [6.679, 5.524, 17.79], [1.424, 9.604, 18.398], [1.455, 3.052, 19.858], [4.975, 4.252, 18.108], [8.405, 8.352, 19.864], [4.937, 8.297, 19.809], [10.206, 1.73, 19.436], [10.187, 4.438, 21.757], [1.435, 3.319, 22.042], [3.19, -0.818, 21.754], [3.188, 4.429, 21.748], [1.148, 4.332, 16.098], [10.19, -0.813, 21.746], [3.199, 2.911, 17.928], [1.653, 4.183, 18.076], [6.69, 5.905, 23.139], [1.438, -0.496, 23.567], [5.061, 3.845, 16.133], [4.89, 9.57, 18.105], [1.435, 1.946, 23.516], [1.424, 0.502, 19.834], [10.215, 8.35, 17.981], [4.935, 1.947, 23.52], [8.351, 4.3, 18.253], [3.187, 1.903, 21.56], [6.712, 8.278, 17.86], [6.683, 1.619, 19.445], [8.437, 4.758, 23.573], [3.11, 8.265, 17.95], [1.43, 8.269, 19.949], [3.278, 5.44, 17.88], [1.206, 5.805, 19.227], [10.188, 7.161, 21.56], [6.689, 7.159, 21.556], [6.651, 6.936, 19.383], [10.189, 5.908, 23.145], [4.939, 4.756, 23.562], [4.969, 5.789, 19.638], [10.19, 1.911, 21.559], [6.839, 2.955, 17.926], [3.19, 5.902, 23.135], [3.189, 7.155, 21.551], [10.19, 0.654, 23.14], [6.691, -0.814, 21.749], [6.69, 0.652, 23.144], [3.192, 1.607, 19.457], [8.484, 0.567, 19.579], [8.44, -0.496, 23.566], [1.439, 8.569, 22.038], [3.189, 0.652, 23.144], [10.14, 7.057, 19.49], [4.974, 3.013, 19.841], [8.438, 7.199, 23.512], [3.204, 6.871, 19.367], [4.938, 7.197, 23.51], [8.441, 1.946, 23.514], [4.938, 3.314, 22.041], [6.69, 4.434, 21.75], [8.439, 3.321, 22.044], [9.188, 0.446, 13.794], [4.907, 0.48, 19.613], [8.52, 5.807, 19.562], [1.441, 7.198, 23.511], [4.94, 8.568, 22.038], [3.057, 0.248, 17.86], [8.43, 9.64, 18.111], [1.441, 4.757, 23.568], [10.36, 0.404, 17.825], [6.684, 1.907, 21.563], [6.729, -0.272, 14.326], [5.929, 7.701, 14.604], [7.135, 7.331, 12.664], [6.642, 0.29, 17.844], [8.443, 3.075, 19.932], [6.039, 1.699, 16.035], [4.715, 9.787, 15.958], [5.089, 5.395, 14.785], [9.611, 4.408, 14.575], [10.34, 1.838, 15.954], [4.362, 9.406, 13.383], [2.215, 3.524, 13.848], [7.806, 7.153, 16.063], [2.714, 10.536, 14.884], [2.141, 1.115, 10.649]]}, "notes_on_the_results": {"known_limit": "Where our DFT code holds a lanthanide's 4f shell in the core, it uses pslibrary's PAW files with an added f projector. That projector was set by agreement with VASP, so a repeat in VASP isn't wholly independent. "}, "run_times": ["melt and quench of 2 cells with the learned potential PET-MAD, 64 runs (158 atoms): 2,603 to 5,170 s each on 4 vCPUs (AMD EPYC, Intel Xeon).", "r²SCAN relaxation in our DFT code, 127 runs (158 atoms): 119 to 779 s each on 16 vCPUs (AMD EPYC, Intel Xeon).", "HSE06 single point in our DFT code, 4 runs (158 atoms): 431 to 1,361 s each on 16 vCPUs (AMD EPYC, Intel Xeon)."]}